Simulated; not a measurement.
{"formula": "YIn3Cl6", "space_group": "P2_1/c", "property": "relaxed structure and formation energy", "method": {"name": "r²SCAN+rVV10", "program": "dft"}, "notes": ["The hull is built from a list of measured and predicted phases of these elements, in the same method. Most of those were relaxed by a learned potential and then loosely by DFT, which in a few left the potential's cell as it was.", "In our tests the cohesive energies of 22 transition metals missed by 0.4 eV per atom on average, and a compound carries its elements' errors in proportion.", "A label such as In1 counts that element's sites, in the structure's order.", "Our list of phases has no other structure of this formula, so none was compared.", "The gap of a halide in r²SCAN+rVV10 is typically 25 to 35% too narrow, by our tests."], "structure": {"cell": {"a": 6.923, "b": 8.486, "c": 11.559, "beta": 118.7}, "sites": [["Y", "2a", 0, 0, 0], ["In", "2d", 0.5, 0, 0.5], ["In", "4e", 0.3063, 0.0806, 0.7565], ["Cl", "4e", 0.0801, 0.0782, 0.2399], ["Cl", "4e", 0.2331, 0.7404, 0.0853], ["Cl", "4e", 0.3577, 0.1509, 0.0337]], "relaxed_in": "r²SCAN+rVV10", "before_relaxation": {"source": "a calculated one from the Alexandria database", "space_group": "P2_1/c", "cell": {"a": 7.314, "b": 8.361, "c": 12.708, "beta": 121.62}, "sites": [["Y", "2a", 0, 0, 0], ["In", "2d", 0.5, 0, 0.5], ["In", "4e", 0.299, 0.0725, 0.7732], ["Cl", "4e", 0.0967, 0.0704, 0.2281], ["Cl", "4e", 0.2434, 0.739, 0.0829], ["Cl", "4e", 0.3419, 0.1604, 0.0341]]}}, "values": {"formation_energy_eV_per_atom": -1.668, "energy_above_hull_meV_per_atom": 35, "cohesive_energy_eV_per_atom": 3.68, "band_gap_eV": 2.93, "gap_is_direct": false, "least_direct_gap_eV": 3.09, "density_g_per_cm3": 3.6, "volume_Å3_per_atom": 29.78, "magnetic_order": "none", "dimensions_of_bonding": 3, "is_polar": false, "nearest_neighbours_Å": {"Y–Cl": 2.63, "In–Cl": 3.01}, "neighbours": {"Y": "6 Cl (2 at 2.63, 2 at 2.64 and 2 at 2.65 Å) [YCl₆ octahedron]", "In1": "6 Cl (2 at 3.09, 2 at 3.20 and 2 at 3.21 Å) [InCl₆ octahedron, angles 73 to 107°]", "In2": "7 Cl at 3.01 to 3.58 Å [1 more Cl at 4.15 Å]", "Cl1": "1 Y at 2.64 Å and 3 In (1 at 3.01, 1 at 3.09 and 1 at 3.25 Å)", "Cl2": "1 Y at 2.63 Å and 3 In (1 at 3.20, 1 at 3.21 and 1 at 3.26 Å)", "Cl3": "1 Y at 2.65 Å and 4 In at 3.11 to 3.58 Å"}, "shortest_distances_of_other_pairs_Å": {"In–In": 3.86}, "lowest_mixture_of_other_formulas": [{"formula": "YIn2Cl5", "space_group": "Pnma", "share_of_atoms": 0.8, "formation_energy_eV_per_atom": -1.876, "structure_is_by_analogy": true}, {"formula": "In7Cl9", "space_group": "Pa-3", "share_of_atoms": 0.178, "formation_energy_eV_per_atom": -1.137, "structure_is_from": "the Materials Project"}, {"formula": "In", "share_of_atoms": 0.022}], "energy_above_that_mixture_meV_per_atom": 35}, "notes_on_the_results": {"notes": ["DFT reaches this structure both by itself and after a learned potential has taken the relaxation's first steps. No distortion of lower symmetry was looked for, except any that an order of spins or orbitals brings, so the crystal may be unstable against one.", "Through its 6 Cl, Y shares edges with 6 In, and corners with 8 In. Through its 6 Cl, In1 shares faces with 2 In, edges with 2 In, and corners with 6 Y and 4 In (In–Cl–In 108 to 121°). Through its 7 Cl, In2 shares a face with 1 In, edges with 3 Y and 4 In, and corners with 1 Y and 6 In.", "The formation energy is relative to hcp Y (ferromagnetic in r²SCAN+rVV10, unlike the real metal; the moments lower that metal by about 40 meV per Y atom), fcc In and Cl₂ molecules.", "No moments survive from a start with parallel spins.", "The band gap is indirect, from a point near k = (0.11, 0, −0.58) to the zone-boundary point k = (0.5, 0, 0). The least direct gap lies at the zone-boundary point k = (0.5, 0, 0). Here k is in the reciprocal axes of the conventional cell."], "on_the_method": {"known_error": "On compounds with a large volume per atom in our tests, it missed measured formation enthalpies by 0.06 eV per atom and volumes by 1.7% on average. Its competing phases and elements may have used any of our builds. Put on one zero, their energies agreed within 0.13 meV per atom in nine of ten, but about one magnetic run in fifty ended in another state."}}, "run_times": {"relaxation_and_ground_state": ["The learned potential PET-MAD, first guess at the structure, which DFT may not use (20 atoms): 14 s on 4 vCPUs (Intel Xeon).", "r²SCAN+rVV10 single point, 2 runs (20 atoms, spin-polarised): 29 s (24 k-points) and 29 s (16 k-points) on 4 vCPUs (AMD EPYC).", "r²SCAN+rVV10 relaxation (20 atoms, 24 k-points, 8 steps): 5 s on one H100 GPU.", "r²SCAN+rVV10 relaxation, 3 runs (20 atoms): from 16 s (12 k-points, 5 steps) to 44 s (72 k-points, 2 steps) on 4 vCPUs, summing to 81 s.", "r²SCAN+rVV10 single point with band energies (20 atoms, 24 k-points, bands at 70 k-points): 18 s on 16 vCPUs (AMD EPYC).", "r²SCAN+rVV10 single point with band energies (20 atoms, 24 k-points, bands at 30 k-points): 39 s on 4 vCPUs (Intel Xeon Platinum 8488C).", "r²SCAN+rVV10 single point with band energies (20 atoms, 24 k-points, bands at 25 k-points): 3 s on one H100 GPU.", "Together these used 18 vCPU-minutes and 8 s of an H100."]}}